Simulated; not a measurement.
{"formula": "CaLaNi4Ge4", "space_group": "P4/mmm", "property": "relaxed structure and formation energy", "method": {"name": "r²SCAN", "program": "dft", "known_error": "On alloys and other crystals with few anions or none in our tests, it missed measured formation enthalpies by 0.05 eV per atom and volumes by 1.5% on average. Its competing phases and elements may have used any of our builds. Put on one zero, their energies agreed within 0.13 meV per atom in nine of ten, but about one magnetic run in fifty ended in another state."}, "notes": ["A learned potential took the relaxation's first steps, and DFT finished it. No distortion of lower symmetry was looked for, except any that an order of spins or orbitals brings, so the crystal may be unstable against one.", "The hull is built from a list of measured and predicted phases of these elements, in the same method. Most of those were relaxed by a learned potential and then loosely by DFT, which in a few left the potential's cell as it was.", "In our tests the cohesive energies of 22 transition metals missed by 0.4 eV per atom on average, and a compound carries its elements' errors in proportion.", "The states at the Fermi level are averaged over about 0.1 eV.", "A label such as Ge1 counts that element's sites, in the structure's order.", "Our list of phases has no other structure of this formula, so none was compared."], "values": {"formation_energy_eV_per_atom": -0.623, "energy_above_hull_meV_per_atom": 6, "cohesive_energy_eV_per_atom": 4.64, "band_gap_eV": 0.0, "states_at_fermi_level_per_eV_per_atom": 0.73, "unenhanced_sommerfeld_coefficient_mJ_per_K2_per_mol_of_atoms": 1.71, "density_g_per_cm3": 6.93, "volume_Å3_per_atom": 16.89, "magnetic_order": "none", "dimensions_of_bonding": 3, "is_polar": false, "nearest_neighbours_Å": {"Ni–Ge": 2.36, "Ca–Ge": 3.2, "La–Ge": 3.22}, "neighbours": {"Ca": "8 Ge at 3.20 Å and 8 Ni at 3.20 Å [2 more Ge at 3.60 Å]", "La": "8 Ge at 3.22 Å and 8 Ni at 3.26 Å [2 more Ge at 3.66 Å]", "Ni": "4 Ge at 2.36 Å, 4 Ni at 2.92 Å, 2 Ca at 3.20 Å and 2 La at 3.26 Å", "Ge1": "4 Ni at 2.36 Å, 1 Ge at 2.74 Å and 4 La at 3.22 Å", "Ge2": "4 Ni at 2.36 Å, 1 Ge at 2.62 Å and 4 Ca at 3.20 Å"}, "lowest_mixture_of_other_formulas": [{"formula": "CaNi2Ge2", "space_group": "I4/mmm", "share_of_atoms": 0.5, "formation_energy_eV_per_atom": -0.557, "structure_is_from": "the Materials Project"}, {"formula": "LaNi2Ge2", "space_group": "I4/mmm", "share_of_atoms": 0.5, "formation_energy_eV_per_atom": -0.701, "structure_is_from": "the Materials Project"}], "energy_above_that_mixture_meV_per_atom": 6}, "structure": {"cell": {"a": 4.123, "c": 9.932}, "sites": [["Ca", "1a", 0, 0, 0], ["La", "1d", 0.5, 0.5, 0.5], ["Ni", "4i", 0, 0.5, 0.2463], ["Ge", "2g", 0, 0, 0.3623], ["Ge", "2h", 0.5, 0.5, 0.1317]], "relaxed_in": "r²SCAN", "before_relaxation": {"source": "a calculated one, made by putting other elements into a structure from the Materials Project or the Crystallography Open Database and relaxing it with the learned potential PET-OMat", "space_group": "P4/mmm", "cell": {"a": 4.142, "c": 10.008}, "sites": [["Ca", "1a", 0, 0, 0], ["La", "1d", 0.5, 0.5, 0.5], ["Ni", "4i", 0, 0.5, 0.2476], ["Ge", "2g", 0, 0, 0.3647], ["Ge", "2h", 0.5, 0.5, 0.1308]]}}, "notes_on_the_results": {"notes": ["The formation energy is relative to fcc Ca, double hcp La, ferromagnetic fcc Ni and diamond Ge.", "No lower state came from starting with parallel or opposed spins. The first, coarse run had moments, which died in the relaxation."]}, "run_times": {"relaxation_and_ground_state": ["The learned potential PET-OMat, first guess at the structure, which DFT may not use (10 atoms): 10 s on 4 vCPUs (AMD EPYC).", "r²SCAN single point, 11 runs: from 10 s (10 atoms, 196 k-points, light settings) to 25 s (20 atoms, 98 k-points, spin-polarised, light settings) on 4 vCPUs (AMD EPYC), summing to 3.3 min.", "r²SCAN single point (20 atoms, 108 k-points, spin-polarised, light settings): 12 s on 16 vCPUs (AMD EPYC).", "r²SCAN relaxation, 2 runs (10 atoms, 256 k-points, spin-polarised, 5 steps): 16 to 19 s each on 16 vCPUs (AMD EPYC).", "r²SCAN single point with band energies (10 atoms, 256 k-points, bands at 144 k-points): 9 s on 16 vCPUs (AMD EPYC).", "Together these used 29 vCPU-minutes."]}}